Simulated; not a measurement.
{"formula": "CsH2ICl8", "space_group": "P-1", "property": "Bader charges", "method": {"name": "r²SCAN+rVV10, with Bader's analysis of the density", "program": "our DFT code", "known_error": "In our tests on over 100 crystals, our DFT code's and VASP's mean charges of an element differed by 0.01 e in the median, and by about 0.3 e at most, in perchlorates, where our DFT code's match a calculation with all the electrons."}, "notes": ["Sites are numbered by element in the order of the structure's list, and are given only where an element's atoms differ by 0.05 e or more.", "A Bader charge is not an oxidation state: in a salt it's usually smaller, and in an alloy it also counts how the atoms share the space.", "Our own script averages the atoms' charges, and gives any maximum of the density on a bond between two like atoms of a non-metal or metalloid to those atoms.", "The values leave out spin–orbit coupling.", "The remaining notes are on the crystal's structure and ground state.", "The gap of a halide in r²SCAN+rVV10 is typically 25 to 35% too narrow, by our tests.", "With spin–orbit coupling a gap in r²SCAN+rVV10 is usually too narrow, so it needn't be nearer the real one than the gap without."], "caution": "The crystal's structure or ground state is in some doubt; see the notes after the results.", "structure": {"cell": {"a": 6.399, "b": 6.32, "c": 8.951, "alpha": 91.04, "beta": 61, "gamma": 81.38}, "sites": [["Cs", "1a", 0, 0, 0], ["H", "2i", 0.546, 0.6066, 0.2716], ["I", "1b", 0, 0, 0.5], ["Cl", "2i", 0.0085, 0.3133, 0.6668], ["Cl", "2i", 0.3158, 0.1134, 0.2289], ["Cl", "2i", 0.3221, 0.7775, 0.5438], ["Cl", "2i", 0.3273, 0.4507, 0.8928]], "relaxed_in": "r²SCAN+rVV10", "starting_structure": "a calculated one from the Alexandria database"}, "values": {"mean_charges_e": {"Cs": 0.89, "H": 0.36, "I": 1.8, "Cl": -0.42}, "charges_of_unlike_sites_e": {"Cl1": -0.43, "Cl2": -0.45, "Cl3": -0.44, "Cl4": -0.38}, "mean_basin_volumes_Å3": {"Cs": 36.8, "H": 3.9, "I": 16.9, "Cl": 31.2}}, "ground_state": {"method": "r²SCAN+rVV10", "program": "our DFT code", "energy_above_hull_meV_per_atom": 8, "magnetic_order": "none"}, "notes_on_the_results": {"notes": ["The remaining notes are on the crystal's structure and ground state.", "The crystal's relaxation moved far from the starting structure.", "The crystal's strongest bonds, judged by their lengths, formed layers before its relaxation, and now form a three-dimensional network."]}, "run_times": {"this_property": ["Our DFT code, r²SCAN+rVV10 single point with Bader charges (12 atoms, 144 k-points): 19 s on 16 vCPUs (Intel Xeon)."]}}